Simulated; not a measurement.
{"formula": "FeTe2", "space_group": "Pnnm", "property": "relaxed structure and ground state", "method": {"name": "PBE0", "program": "dft", "in_general": "The crystal is relaxed with density functional theory in a plane-wave PAW code, using PBE0, a hybrid functional with a quarter of exact exchange, with spin. DFT starts from a learned potential's guess (PET-MAD or PET-OMat) where that lies near the starting structure, and from the starting structure too where the guess goes far. A few collinear magnetic orders are tried wherever a moment survives, and the relaxation keeps the starting symmetry unless such an order lowers it. All this is at 0 K, for perfectly ordered crystals, without zero-point energy, spin–orbit coupling, a Hubbard U or long-range dispersion forces. Here r²SCAN relaxes each crystal first and searches its magnetic orders. PBE0 then relaxes it again on a coarser k-mesh, and its energy is corrected to the usual mesh by the change that r²SCAN shows between the two. In HSE06, where we tested it, that leaves an error of about 2 meV per atom in an insulator, and up to 20 in a metal. Where both functionals give a crystal no moments and a gap of over 0.15 eV, and r²SCAN shows that the coarser mesh displaces its structure, that is corrected in the same way.", "caveats": ["If this gap lies between the filled and the empty d levels of Fe, a hybrid may overstate it, since in pyrite HSE06 sets such levels over 1 eV farther apart than GW does (Zhang and Jiang, 2021, Front. Chem. 9, 747972).", "Spin–orbit coupling, which is left out, may narrow this gap. In our tests on 257 tellurides, pooled over methods from PBE and r²SCAN to hybrids and G₀W₀, it took 0.2 eV off the gap in the median, and up to 0.6."]}, "values": {"volume_Å3_per_atom": 21.22, "density_g_per_cm3": 8.11, "formation_energy_eV_per_atom": -0.038, "band_gap_eV": 1.97, "least_direct_gap_eV": 2.36, "magnetic_order": "none"}, "structure": {"cell": {"a": 5.227, "b": 6.261, "c": 3.891}, "sites": [["Fe", "2a", 0, 0, 0], ["Te", "4g", 0.2164, 0.3675, 0]], "relaxed_in": "PBE0", "starting_structure": "a calculated one from the Materials Project", "before_relaxation": {"space_group": "Pnnm", "cell": {"a": 5.244, "b": 6.243, "c": 3.874}, "sites": [["Fe", "2a", 0, 0, 0], ["Te", "4g", 0.2243, 0.3628, 0]]}}, "notes_on_the_results": {"notes": ["Relaxed FeTe₂: space group Pnnm, 6 atoms in the primitive cell, 21.22 Å³ per atom, 8.11 g/cm³", "Neighbours: Fe has 6 Te (2 at 2.56 and 4 at 2.58 Å) [FeTe₆ octahedron, angles 82 to 98°]. Te has 3 Fe (1 at 2.56 and 2 at 2.58 Å) and 1 Te at 2.81 Å. The shortest Fe–Fe distance is 3.89 Å.", "Formation energy: −0.038 eV per atom, from ferromagnetic bcc Fe (space group Im-3m) and trigonal Te (space group P3_121).", "Magnetism: no moments. No lower state with moments came from a search in r²SCAN, or from a start with high spins in PBE0.", "r²SCAN had relaxed the crystal to 21.19 Å³ per atom.", "Band gap (PBE0): 1.97 eV, indirect, from a point near k = (0.33, 0, 0) to a point near k = (0, 0.4, 0). The least direct gap is 2.36 eV, at a point near k = (0.24, 0, 0). If this gap lies between the filled and the empty d levels of Fe, a hybrid may overstate it, since in pyrite HSE06 sets such levels over 1 eV farther apart than GW does (Zhang and Jiang, 2021, Front. Chem. 9, 747972). Spin–orbit coupling, which is left out, may narrow this gap. In our tests on 257 tellurides, pooled over methods from PBE and r²SCAN to hybrids and G₀W₀, it took 0.2 eV off the gap in the median, and up to 0.6. On this structure r²SCAN's gap is 0.48 eV, from a point near k = (0.33, 0, 0) to the zone-boundary point k = (0, 0.5, 0.5), and its least direct gap is 1.11 eV. Here k is in the reciprocal axes of the conventional cell."]}, "run_times": {"this_calculation": ["The learned potential PET-OMat, first guess at the structure, which DFT may not use (6 atoms): 9 s on 4 vCPUs (AMD EPYC).", "r²SCAN single point, 12 runs: from 5 s (6 atoms, 90 k-points) to 41 s (12 atoms, 5×5×5 k-mesh, spin-polarised, light settings) on 4 vCPUs (Intel Xeon), summing to 3.2 min.", "r²SCAN single point, 3 runs (spin-polarised): from 8 s (12 atoms, 112 k-points, light settings) to 19 s (12 atoms, 120 k-points, light settings) on 16 vCPUs, summing to 44 s.", "r²SCAN relaxation (6 atoms, 144 k-points, 6 steps): 14 s on 4 vCPUs (Intel Xeon).", "r²SCAN relaxation (6 atoms, 280 k-points, spin-polarised, 7 steps): 16 s on 16 vCPUs (Intel Xeon).", "PBE0 single point, 3 runs (6 atoms): from 13 s (175 k-points) to 45 s (90 k-points) on 16 vCPUs, summing to 89 s.", "PBE0 single point, 2 runs (6 atoms, 90 k-points): 36 s and 2.9 min (spin-polarised) on 16 vCPUs.", "PBEsol+U single point, 6 runs (6 atoms, 24 k-points, spin-polarised): 6 to 16 s each on 4 vCPUs (Intel Xeon), summing to 61 s.", "PBEsol+U search for the lowest filling of the orbitals (6 atoms, 24 k-points, spin-polarised, light settings): 17 s on 4 vCPUs (Intel Xeon).", "PBE0 relaxation (6 atoms, 90 k-points, 6 steps): 44 s on 16 vCPUs (Intel Xeon).", "r²SCAN single point with band energies, 3 runs (6 atoms, 200 k-points): from 6 s (bands at 7 k-points) to 14 s (bands at 177 k-points) on 4 vCPUs (Intel Xeon), summing to 29 s.", "PBE0 single point with band energies (6 atoms, 175 k-points, bands at 9 k-points): 21 s on 16 vCPUs (AMD EPYC).", "Together these used 2.2 vCPU-hours."]}}